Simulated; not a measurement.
{"material": "Tl(0001) on LiGaO₂(100) (β-NaFeO₂ structure)", "family": "metal films on oxides and halides", "design": {"metal": "Tl(0001)", "substrate": "LiGaO2(100)"}, "interface": "Tl(0001) on LiGaO₂(100) (β-NaFeO₂ structure)", "metal_structure": "hcp", "model": "A clean film on a clean face, at 0 K. It is strained to a common cell with at least six of its atoms to a layer, and never to a smaller one or a multiple of that, even where the two lattices match, so it usually meets the face at many different sites. The work of adhesion is the work to part them, or twice the metal's surface energy if that is less. The contact angle follows from it by the Young–Dupré equation.", "method": "r²SCAN+rVV10 with PAW, in the DFT code. The learned potential PET-MAD searched for the face's reconstruction and the film's placing, and DFT relaxed the lowest that it found, with the ceramic's lower half held and the film's outer layers rigid. There is no dipole correction. The search had left different reconstructions on the slab's top and its underside, and the film was laid on each. The first is the top's, and the second is the underside's, copied to the top. The work is counted from the more stable interface, which is the second, to the lower of the two bare slabs and of the two free films. The structures, the distances and the work before the sides relax are that interface's. The ceramic's surface energy is that of a slab with the lower of those two reconstructions on both sides, by r²SCAN+rVV10, with its own PAW datasets and a smooth cutoff centred on 540 eV. Each material's crystal, the ceramic's surface energy and the metal's were calculated once beforehand, and aren't among this design's timed runs. The crystals are from the DFT code, and a surface energy whose method isn't given above is from the DFT code.", "check_against_measurements": {"summary": "The work of adhesion was compared with published wetting, mostly read at second hand (Harding 1970, Ogino 1973, Li 1992, Gladkikh 2015, and others). Nearly all is of liquid drops, whose works were divided by 0.78, the median ratio of the liquids' measured tensions to the calculated surface energies. On 46 pairs, changes were 0.73 J/m² off, against 0.84 for predicting none, but changes of substrate alone were no better than predicting none, and Fe, Co and Ni on silica came out about 1 J/m² too low. So the least change is supported only for a change of metal. A single contact angle, fitted to all pairs, does better, at 0.60. Pairs that reacted in the laboratory were left out, though some are allowed here, such as Ti on MgO. The angle was not scored, and the height and the barrier are unchecked. Three pairs that were found later, on Y₂O₃ and BaTiO₃, were missed by 0.4 to 0.6 J/m², and leave those figures nearly as they are. Only 16 of the listed crystals were compared, so the rest are unchecked, as are films of Sb, Bi and compounds.", "properties": {"work of adhesion": {"bar": "missed, with an error in a change of 0.73 J/m² where at most 0.45 was allowed, and 73% of signs right where 80% were needed", "least_change_taken_as_resolved": "0.8 J/m²"}}, "failed": {"a work of adhesion's change between two substrates": "an error in a change of 0.68 J/m², against a bar of 0.45 and 0.60 for predicting no change"}}, "warnings": ["A barrier below about 1 eV may be no barrier at all, since r²SCAN's Fermi level stops near its own conduction edge, which lies up to 0.8 eV below HSE06's."], "caution": "Some of these results are doubtful; see the notes after them.", "work_of_adhesion_J_per_m2": 0.38, "work_to_part_J_per_m2": 0.38, "work_to_part_before_sides_relax_J_per_m2": 0.39, "work_to_part_by_PET_MAD_J_per_m2": 0.29, "given_back_as_sides_relax_J_per_m2": {"film": 0.01, "ceramic": 0.01}, "contact_angle_degrees": 101, "metal_surface_energy_J_per_m2": 0.47, "ceramic_surface_energy_mean_of_both_faces_J_per_m2": 0.98, "first_layer_above_highest_ceramic_atom_angstrom": null, "first_layer_to_nearest_ceramic_atom": null, "in_the_top_angstrom_of_a_cell_of_the_bare_face": "4 O, 2 Li and 2 Ga, for the reconstruction under the film", "area_angstrom2": 63.1, "film_principal_strains": [0.0477, -0.0472], "angle_as_laid_between_film_shortest_in_plane_bond_and_face_shortest_repeat_degrees": 0.0, "k_mesh": [4, 3, 1], "electron_barrier_with_HSE06_edges_eV": 0.61, "ceramic_HSE06_gap_on_its_mesh_eV": 5.14, "barrier_range_over_the_middle_atoms_eV": 1.5, "barrier_definition": "The bulk's HSE06 conduction edge, lined up on the electrostatic potential at the slab's middle atoms, less the slab's r²SCAN+rVV10 Fermi level. The range is the span of those atoms' line-ups. That span is between single sites of a thin, relaxed slab, and isn't the mean's error. In 173 test designs the innermost atoms alone moved the mean by at most about 0.25 eV.", "crystals": ["LiGaO₂ is indexed in Pna21, with a = 5.373 Å, b = 6.331 Å, c = 4.986 Å, as DFT relaxed it. It started from the Crystallography Open Database's entry 1526802, which PET-MAD relaxed first."], "structure_relaxed_by_PET_MAD": {"cell_angstrom": [[-6.331, 0.0, 0.0], [0.0, -9.973, 0.0], [0.0, 0.0, 31.111]], "elements": ["O", "O", "Ga", "Ga", "Li", "Li", "O", "O", "O", "O", "Li", "Li", "Ga", "Ga", "O", "O", "O", "O", "Ga", "Ga", "Li", "Li", "O", "O", "O", "O", "Li", "Li", "Ga", "Ga", "O", "O", "O", "O", "Ga", "Ga", "Li", "Li", "O", "O", "O", "O", "Li", "Li", "Ga", "Ga", "O", "O", "O", "O", "Ga", "Ga", "Li", "Li", "O", "O", "O", "O", "Li", "Li", "Ga", "Ga", "O", "O", "Tl", "Tl", "Tl", "Tl", "Tl", "Tl", "Tl", "Tl", "Tl", "Tl", "Tl", "Tl", "Tl", "Tl", "Tl", "Tl", "Tl", "Tl", "Tl", "Tl", "Tl", "Tl", "Tl", "Tl"], "positions_angstrom": [[-2.401, -4.344, 5.5], [-2.401, -9.33, 5.5], [-3.971, -4.935, 6.17], [-3.971, -9.922, 6.17], [-5.618, -2.471, 5.519], [-5.618, -7.458, 5.519], [-5.557, -4.318, 5.578], [-5.557, -9.304, 5.578], [-0.811, -1.802, 6.207], [-0.811, -6.788, 6.207], [-2.34, -7.469, 5.521], [-2.34, -2.483, 5.521], [-0.82, -4.99, 6.258], [-0.82, -0.004, 6.258], [-3.992, -1.801, 6.326], [-3.992, -6.787, 6.326], [-0.87, -4.408, 8.069], [-0.87, -9.395, 8.069], [-3.97, -2.41, 8.057], [-3.97, -7.396, 8.057], [-0.788, -2.441, 7.984], [-0.788, -7.427, 7.984], [-3.9, -4.308, 8.064], [-3.9, -9.294, 8.064], [-2.444, -1.822, 8.901], [-2.444, -6.808, 8.901], [-5.544, -4.936, 8.96], [-5.544, -9.922, 8.96], [-2.368, -4.957, 8.968], [-2.368, -9.943, 8.968], [-5.466, -1.914, 9.004], [-5.466, -6.9, 9.004], [-2.34, -4.418, 10.74], [-2.342, -9.4, 10.738], [-5.478, -2.46, 10.758], [-5.478, -7.449, 10.757], [-2.433, -2.438, 10.748], [-2.433, -7.422, 10.747], [-5.62, -4.31, 10.806], [-5.621, -9.298, 10.812], [-0.704, -1.816, 11.697], [-0.702, -6.804, 11.697], [-3.969, -4.933, 11.765], [-3.962, -9.921, 11.767], [-0.814, -4.9, 11.642], [-0.82, -9.885, 11.643], [-4.022, -1.917, 11.726], [-4.024, -6.901, 11.724], [-0.823, -4.297, 13.386], [-0.832, -9.285, 13.388], [-3.977, -2.513, 13.52], [-3.973, -7.494, 13.514], [-5.531, -9.955, 14.179], [-5.536, -4.987, 14.226], [-3.995, -4.309, 13.565], [-3.971, -9.291, 13.566], [-2.376, -1.867, 14.246], [-2.373, -6.825, 14.227], [-2.441, -4.958, 14.192], [-2.436, -9.964, 14.234], [-0.792, -7.435, 13.556], [-0.792, -2.447, 13.556], [-5.562, -1.862, 14.307], [-5.562, -6.877, 14.322], [-11.551, -11.441, 17.073], [-8.346, -9.739, 17.435], [-11.514, -14.717, 17.422], [-8.398, -13.018, 17.06], [-11.541, -17.998, 17.019], [-8.387, -16.433, 17.096], [-7.002, -11.483, 20.064], [-10.209, -9.793, 20.119], [-7.05, -14.782, 20.119], [-10.15, -13.1, 20.077], [-6.979, -18.086, 20.073], [-10.172, -16.465, 20.066], [-11.506, -11.455, 22.853], [-8.34, -9.793, 22.853], [-11.506, -14.779, 22.853], [-8.34, -13.117, 22.853], [-11.506, -18.103, 22.853], [-8.34, -16.441, 22.853], [-7.285, -11.455, 25.611], [-10.45, -9.793, 25.611], [-7.285, -14.779, 25.611], [-10.45, -13.117, 25.611], [-7.285, -18.103, 25.611], [-10.45, -16.441, 25.611]]}, "structure_relaxed_by_DFT": {"cell_angstrom": [[-6.331, 0.0, 0.0], [0.0, -9.973, 0.0], [0.0, 0.0, 31.111]], "elements": ["O", "O", "Ga", "Ga", "Li", "Li", "O", "O", "O", "O", "Li", "Li", "Ga", "Ga", "O", "O", "O", "O", "Ga", "Ga", "Li", "Li", "O", "O", "O", "O", "Li", "Li", "Ga", "Ga", "O", "O", "O", "O", "Ga", "Ga", "Li", "Li", "O", "O", "O", "O", "Li", "Li", "Ga", "Ga", "O", "O", "O", "O", "Ga", "Ga", "Li", "Li", "O", "O", "O", "O", "Li", "Li", "Ga", "Ga", "O", "O", "Tl", "Tl", "Tl", "Tl", "Tl", "Tl", "Tl", "Tl", "Tl", "Tl", "Tl", "Tl", "Tl", "Tl", "Tl", "Tl", "Tl", "Tl", "Tl", "Tl", "Tl", "Tl", "Tl", "Tl"], "positions_angstrom": [[-2.401, -4.344, 5.5], [-2.401, -9.33, 5.5], [-3.971, -4.935, 6.17], [-3.971, -9.922, 6.17], [-5.618, -2.471, 5.519], [-5.618, -7.458, 5.519], [-5.557, -4.318, 5.578], [-5.557, -9.304, 5.578], [-0.811, -1.802, 6.207], [-0.811, -6.788, 6.207], [-2.34, -7.469, 5.521], [-2.34, -2.483, 5.521], [-0.82, -4.99, 6.258], [-0.82, -0.004, 6.258], [-3.992, -1.801, 6.326], [-3.992, -6.787, 6.326], [-0.87, -4.408, 8.069], [-0.87, -9.395, 8.069], [-3.97, -2.41, 8.057], [-3.97, -7.396, 8.057], [-0.788, -2.441, 7.984], [-0.788, -7.427, 7.984], [-3.9, -4.308, 8.064], [-3.9, -9.294, 8.064], [-2.444, -1.822, 8.901], [-2.444, -6.808, 8.901], [-5.544, -4.936, 8.96], [-5.544, -9.922, 8.96], [-2.368, -4.957, 8.968], [-2.368, -9.943, 8.968], [-5.466, -1.914, 9.004], [-5.466, -6.9, 9.004], [-2.338, -4.407, 10.723], [-2.34, -9.393, 10.722], [-5.489, -2.466, 10.765], [-5.489, -7.452, 10.765], [-2.428, -2.432, 10.77], [-2.428, -7.418, 10.77], [-5.637, -4.313, 10.789], [-5.637, -9.299, 10.791], [-0.715, -1.813, 11.671], [-0.715, -6.798, 11.67], [-3.974, -4.931, 11.765], [-3.972, -9.918, 11.767], [-0.822, -4.9, 11.656], [-0.824, -9.887, 11.654], [-4.028, -1.909, 11.698], [-4.027, -6.894, 11.697], [-0.834, -4.287, 13.385], [-0.839, -9.274, 13.382], [-3.985, -2.498, 13.508], [-3.983, -7.48, 13.508], [-5.533, -9.933, 14.236], [-5.53, -4.964, 14.256], [-3.996, -4.295, 13.536], [-3.986, -9.278, 13.537], [-2.389, -1.825, 14.179], [-2.385, -6.801, 14.179], [-2.454, -4.935, 14.252], [-2.454, -9.935, 14.26], [-0.804, -7.426, 13.557], [-0.804, -2.437, 13.56], [-5.569, -1.843, 14.265], [-5.57, -6.846, 14.27], [-11.442, -11.441, 17.18], [-8.244, -9.743, 17.411], [-11.419, -14.729, 17.428], [-8.282, -13.048, 17.229], [-11.433, -18.026, 17.157], [-8.272, -16.417, 17.23], [-7.051, -11.463, 19.983], [-10.267, -9.78, 19.986], [-7.106, -14.766, 20.007], [-10.214, -13.095, 20.003], [-7.04, -18.086, 19.992], [-10.224, -16.456, 19.99], [-11.528, -11.451, 22.556], [-8.362, -9.789, 22.556], [-11.528, -14.776, 22.556], [-8.362, -13.113, 22.556], [-11.528, -18.1, 22.556], [-8.362, -16.438, 22.556], [-7.307, -11.451, 25.315], [-10.472, -9.789, 25.315], [-7.307, -14.776, 25.315], [-10.472, -13.113, 25.315], [-7.307, -18.1, 25.315], [-10.472, -16.438, 25.315]]}, "notes_on_the_results": {"warnings": ["The face's reconstructions come from short searches, so the film or the bare face may prefer yet another.", "The film lies far from the ceramic, and its relaxation tested each atom's force but not the net pull on the film. So it may lie a little high, which would make the work to part a little low."], "why_null": "Values of first_layer_above_highest_ceramic_atom_angstrom and first_layer_to_nearest_ceramic_atom that aren't known to be sound are left out."}, "run_times": ["search of a film's placings with PET-MAD (88 atoms): 75 s on 16 vCPUs (AMD EPYC).", "r²SCAN+rVV10 relaxation of a slab, 5 runs (24 to 88 atoms): 48 to 172 s each on 16 vCPUs (AMD EPYC).", "r²SCAN+rVV10 single point of a bare slab, 2 runs (64 atoms): 25 to 79 s each on 16 vCPUs (Intel Xeon).", "r²SCAN+rVV10 single point of a bare film in the DFT code, 2 runs (24 atoms): 21 to 40 s each on 16 vCPUs (Intel Xeon).", "r²SCAN+rVV10 single point of a joined cell, 2 runs (88 atoms): 35 to 154 s each on 16 vCPUs (AMD EPYC, Intel Xeon).", "r²SCAN+rVV10 single point of a crystal (16 atoms): 12 s on 16 vCPUs (Intel Xeon).", "HSE06 single point of a crystal (16 atoms): 16 s on 16 vCPUs (AMD EPYC).", "search of a film's placings with PET-MAD (88 atoms): 48 s on 16 vCPUs (AMD EPYC).", "r²SCAN+rVV10 relaxation of a joined cell (88 atoms): 244 s on 16 vCPUs (Intel Xeon).", "r²SCAN+rVV10 relaxation of a bare slab, 2 runs (64 atoms): 118 to 142 s each on 16 vCPUs (Intel Xeon).", "r²SCAN+rVV10 relaxation of a bare film in the DFT code, 2 runs (24 atoms): 92 to 116 s each on 16 vCPUs (Intel Xeon)."]}